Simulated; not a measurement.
{"formula": "RbTl2LaCl6", "space_group": "R3", "property": "refractive index and optical absorption", "method": {"name": "r²SCAN+rVV10 by independent particles, moved to HSE06's gap, without excitons, local fields, phonons or spin–orbit coupling", "program": "dft", "known_error": "In our tests on 54 crystals with direct gaps over 1.2 eV, it missed the refractive index measured below the gap by 3% on average, while Abbe numbers were about a quarter too high, and absorption near the edge was often only half the measured."}, "notes": ["If p, d or f levels of Tl form a band edge, spin–orbit coupling mixes them, which can brighten a weak or forbidden transition, though not one that parity forbids. r²SCAN+rVV10 misplaces the f levels of La, so the transitions from or to them are unreliable.", "The onsets share the error of HSE06's gap. In our tests on ten halides of Tl or Pb, HSE06 without spin–orbit coupling missed the measured gap by 0.3 eV on average, either way.", "In our tests on five halides of Tl or Pb, HSE06's gap with the coupling was 0.4 to 1.0 eV narrower than the measured one.", "The remaining notes are on the crystal's structure and ground state.", "Without spin–orbit coupling, the gap in r²SCAN+rVV10 of a halide of Tl or Pb is typically about 10% too narrow.", "With spin–orbit coupling a gap in r²SCAN+rVV10 is usually too narrow, so it needn't be nearer the real one than the gap without."], "caution": "Some of these results are doubtful; see the notes after them.", "structure": {"cell": {"a": 8.025, "c": 18.564}, "sites": [["Rb", "3a", 0, 0, 0], ["Tl", "3a", 0, 0, 0.2264], ["Tl", "3a", 0, 0, 0.7417], ["La", "3a", 0, 0, 0.5168], ["Cl", "9b", -0.0044, 0.2622, 0.6157], ["Cl", "9b", 0.0602, 0.7231, 0.1127]], "relaxed_in": "r²SCAN+rVV10", "starting_structure": "a calculated one from the Alexandria database"}, "values": {"refractive_index_at_long_wavelengths": 1.77, "electronic_permittivity": 3.12, "refractive_index_at_589_nm": 1.8, "refractive_index_at_589_nm_by_polarisation": {"across c": 1.81, "along c": 1.79}, "birefringence_at_long_wavelengths": 0.023, "birefringence_at_589_nm": 0.025, "abbe_number": 30, "onset_of_direct_absorption_at_1_per_μm_eV": 5.45, "onset_above_band_gap_eV": 0.2, "onset_of_direct_absorption_at_10_per_μm_eV": 5.65, "direct_absorption_at_589_nm_per_μm": 0, "efficiency_of_an_ideal_solar_cell_0.5_μm_thick_by_direct_absorption_percent": 0.0}, "ground_state": {"method": "r²SCAN+rVV10", "program": "dft", "energy_above_hull_meV_per_atom": 83, "magnetic_order": "none"}, "notes_on_the_results": {"notes": ["Every transition is moved up by 0.91 eV, which makes the least direct gap 5.45 eV, as in HSE06. The band gap in HSE06 is 5.25 eV, and without phonons nothing is absorbed between the two.", "The transition across r²SCAN+rVV10's least direct gap, at Γ, is forbidden or nearly so: its Kane energy 2|p|²/m is under 0.01 eV. The first transition at that point whose mean Kane energy is 1 eV or more lies 0.68 eV higher.", "The polarisations' onsets lie close together: their spread, from where one reaches 1 per μm to where all do, is 0.02 eV.", "Up to 12 eV, the mean ε₂, smoothed by 0.1 eV, has peaks of 6.2 at 7.4 eV and 4.4 at 9.6 eV.", "Spin–orbit coupling, which is left out, narrows the least direct gap by 0.41 eV, and may move the onsets by as much.", "The remaining notes are on the crystal's structure and ground state.", "The crystal's relaxation moved far from the starting structure."]}, "run_times": {"this_property": ["HSE06 single point with band energies (10 atoms, 16 k-points, bands at 3 k-points): 11 s on 16 vCPUs (AMD EPYC).", "r²SCAN+rVV10 single point with independent-particle optics (10 atoms, 4×4×4 k-mesh, 116 bands, k·p interpolation between the k-points): 20 s on 4 vCPUs (AMD EPYC).", "r²SCAN+rVV10 single point with independent-particle optics (10 atoms, 4×4×4 k-mesh, 1 k-point for the optics, 44 empty bands): 17 s on 4 vCPUs (AMD EPYC).", "Together these used 5.4 vCPU-minutes."]}}